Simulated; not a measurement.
{"material": "amorphous Al₅₅Si₄₅ oxynitride with 6% N", "nominal_atomic_percent": {"Al": 20.56, "N": 3.76, "O": 58.86, "Si": 16.82}, "how_its_cells_were_made": "The learned potential PET-MAD-S 1.6 cooled 6 melts of about 101 atoms (starting temperature 3600 to 4200 K) at 80 to 92 K/ps, with its pressure corrected to DFT's, to 45% of their starting temperature, and then to 300 K in a few ps. VASP, in r²SCAN+rVV10 without spin, then relaxed each glass's atoms and volume at 0 K. Springs kept the hot anions from pairing. So fast a quench leaves more disorder than a real glass has, and the composition may really crystallise or unmix.", "cell": "Number 4 of 6. One cell's values scatter about the glass's.", "atoms_in_the_cell": {"Al": 21, "N": 3, "O": 61, "Si": 17}, "structure": {"method": "A learned potential's quench, last relaxed in r²SCAN+rVV10 by our DFT code.", "cubic_cell_side_angstrom": 11.137, "positions_angstrom": {"Al": [[10.59, 5.24, 3.57], [9.8, 0.9, 9.22], [7.14, 7.91, 6.91], [4.19, 10.78, 2.76], [2.63, 2.75, 7.25], [2.56, 10.76, 7.04], [10.82, 1.13, 0.68], [5.85, 1.59, 1.01], [8.16, 0.66, 6.53], [8.2, 0.32, 0.46], [6.64, 1.24, 9.06], [6.73, 8.82, 9.91], [0.5, 2.75, 4.75], [2.11, 0.53, 9.53], [9.17, 3.59, 7.62], [8.64, 2.65, 4.6], [9.66, 9.57, 2.64], [6.34, 8.71, 3.83], [2.49, 5.0, 8.67], [0.39, 2.88, 9.53], [9.82, 9.43, 11.08]], "N": [[0.63, 1.21, 10.22], [1.38, 5.92, 7.54], [9.84, 10.8, 1.3]], "O": [[5.72, 10.5, 3.66], [3.38, 0.96, 3.38], [0.03, 8.41, 7.47], [1.9, 7.76, 9.26], [7.28, 3.27, 3.82], [8.61, 8.67, 7.39], [4.54, 3.45, 10.46], [10.13, 3.55, 4.18], [8.13, 0.82, 4.54], [2.77, 3.79, 1.22], [2.87, 10.19, 10.56], [8.5, 2.49, 6.36], [5.91, 5.23, 9.31], [10.95, 1.2, 4.81], [10.98, 4.29, 10.3], [8.61, 4.84, 9.12], [5.81, 5.31, 3.25], [6.81, 1.26, 10.78], [8.2, 0.81, 8.34], [6.62, 10.97, 6.48], [0.51, 2.27, 1.68], [1.63, 10.21, 8.57], [5.39, 0.07, 8.81], [3.92, 4.08, 7.87], [10.02, 10.23, 9.1], [2.93, 5.46, 10.25], [2.79, 1.14, 8.05], [1.37, 10.51, 5.84], [6.2, 2.79, 8.43], [7.93, 9.61, 3.27], [5.43, 7.82, 2.7], [3.01, 1.93, 5.75], [1.78, 3.39, 8.69], [7.26, 6.23, 7.33], [0.41, 9.13, 10.87], [0.37, 5.77, 4.94], [8.0, 9.83, 10.72], [9.27, 6.2, 3.02], [9.44, 8.22, 1.4], [7.5, 7.25, 9.8], [4.1, 10.04, 6.79], [10.61, 9.78, 4.07], [4.62, 3.22, 4.21], [4.69, 5.74, 0.98], [7.21, 0.74, 2.01], [10.54, 6.74, 9.33], [5.58, 3.04, 1.83], [10.24, 2.44, 8.4], [7.21, 6.61, 1.4], [9.9, 10.71, 6.51], [6.52, 8.2, 5.39], [10.08, 4.83, 6.91], [6.15, 8.88, 8.14], [1.93, 3.06, 3.65], [4.66, 0.27, 1.04], [1.15, 3.57, 6.2], [0.57, 4.86, 2.3], [9.31, 1.49, 10.83], [5.28, 9.05, 10.88], [3.52, 9.45, 1.86], [9.37, 5.81, 0.37]], "Si": [[0.64, 7.18, 8.35], [9.93, 5.43, 10.08], [3.76, 4.64, 0.22], [9.93, 9.44, 7.66], [11.07, 10.78, 5.22], [7.27, 11.11, 3.44], [5.52, 10.3, 7.48], [0.44, 5.1, 6.38], [3.33, 2.28, 4.24], [1.63, 9.2, 9.88], [1.41, 3.54, 2.05], [7.29, 5.95, 8.89], [5.74, 6.38, 2.05], [8.8, 6.69, 1.58], [4.16, 9.89, 0.45], [5.16, 3.85, 8.97], [5.86, 3.71, 3.27]]}}, "density": {"method": "The volume that VASP's r²SCAN+rVV10 gave after the learned potential's quench.", "known_error": "It was 4% from the measured density (root mean square) in 45 oxide glasses and dense films.", "g_per_cm3": 2.48}, "thermal_conductivity": {"method": "Calculated by the harmonic theory of Allen and Feldman, in r²SCAN+rVV10 without spin, by our plane-wave PAW DFT code. That relaxed the cell's atoms again at its volume, to 0.003 eV/Å, and found its force constants by perturbation theory, at 500 eV and Γ. They were interpolated to 4×4×4 wavevectors, with the long-ranged forces of the Born charges. A mode's diffusivity sums its couplings to the others by the heat flux, and we gave that sum's delta function a Gaussian's standard deviation of 1.5 meV, which is four spacings of the lower half of the modes. The modes have Bose–Einstein statistics, and the structure is frozen at every temperature. Anharmonicity, the long free paths of sound waves, any electrons' heat and a film's interfaces are left out.", "known_error": "It usually reads low, and it failed its check on films. For about 55 bulk oxide glasses at room temperature, it gave a median 0.8 of the measured value, and 0.65 to 1.1 for eight in ten. About a quarter of those were measured as diffusivities, which we multiplied by our own heat capacities. For 19 oxide and nitride films the median was 0.8 too, but that range was 0.5 to 1.6, and it predicted the changes between one laboratory's films no better than assuming none. In–Zn and In–Ga–Zn oxides read 0.45 to 0.75, and no oxide of Hf or Zr could be checked. Other temperatures are nearly unchecked, and the cold values can be much lower still, as Si₃N₄'s was at 100 K.", "at_300_k_w_per_m_k": 0.965, "along_x_y_and_z_at_300_k_w_per_m_k": [1.03, 0.879, 0.983], "by_temperature_w_per_m_k": {"100 K": 0.433, "150 K": 0.633, "200 K": 0.779, "250 K": 0.885, "300 K": 0.965, "400 K": 1.07, "500 K": 1.13, "600 K": 1.17}}, "dielectric_response": {"method": "Perturbation theory in r²SCAN+rVV10 by our DFT code, on a shifted 2×2×2 mesh, with the ions' part from the harmonic modes at Γ. One soft mode can dominate that part in a cell.", "known_error": "These weren't themselves checked against measurements. In 356 oxide cells both constants were a median 2% above those of a method in VASP, whose static constant erred by about 25% against measured oxides. That one was 1.6 to 1.8 times too high for five of nine films with much La or Zr, and only 0.4 to 0.6 of the four highest measured constants, those of Nb₂O₅, SrTa₂O₆, LaLuO₃ and a bismuth borate.", "electronic_dielectric_constant": 2.4, "static_dielectric_constant": 5.37, "mean_born_charges_e": {"Al": 2.63, "N": -1.94, "O": -1.69, "Si": 3.16}}, "run_times": ["r²SCAN+rVV10 relaxation, perturbation theory with a field and Allen–Feldman sums in our DFT code (102 atoms): 433 s on 16 vCPUs (AMD EPYC)."]}